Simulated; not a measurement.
{"formula": "Tl3Mg2SbS6", "space_group": "C2/m", "property": "refractive index and optical absorption", "method": {"name": "r²SCAN by independent particles, moved to HSE06's gap, without excitons, local fields, phonons or spin–orbit coupling", "program": "dft", "known_error": "In our tests on 54 crystals with direct gaps over 1.2 eV, it missed the refractive index measured below the gap by 3% on average, while Abbe numbers were about a quarter too high, and absorption near the edge was often only half the measured."}, "notes": ["Coordinates of k are in the reciprocal axes of the conventional cell."], "caution": "Some of these results are doubtful; see the notes after them.", "structure": {"cell": {"a": 6.595, "b": 11.396, "c": 7.736, "beta": 106.19}, "sites": [["Tl", "2a", 0, 0, 0], ["Tl", "4g", 0, 0.3273, 0], ["Mg", "4h", 0, 0.1666, 0.5], ["Sb", "2d", 0, 0.5, 0.5], ["S", "4i", 0.2439, 0, 0.6951], ["S", "8j", 0.223, 0.3402, 0.6848]], "relaxed_in": "r²SCAN", "starting_structure": "a calculated one from the Alexandria database"}, "values": {"refractive_index_at_long_wavelengths": 3.02, "electronic_permittivity": 9.1, "refractive_index_at_589_nm": 3.07, "refractive_index_at_589_nm_by_polarisation": {"at 31° from c": 3.0, "at 47° from a": 3.11, "along b": 3.11}, "birefringence_at_long_wavelengths": 0.546, "birefringence_at_589_nm": 0.107, "abbe_number": null, "onset_of_direct_absorption_at_1_per_μm_eV": 0.64, "onset_above_band_gap_eV": 0.09, "onset_of_direct_absorption_at_10_per_μm_eV": 1.89, "direct_absorption_at_589_nm_per_μm": 11, "efficiency_of_an_ideal_solar_cell_0.5_μm_thick_by_direct_absorption_percent": 14.7}, "ground_state": {"method": "r²SCAN", "program": "dft", "energy_above_hull_meV_per_atom": 38, "magnetic_order": "none"}, "notes_on_the_results": {"notes": ["Every transition is moved up by 0.34 eV, which makes the least direct gap 0.62 eV, as in HSE06. The band gap in HSE06 is 0.55 eV, and without phonons nothing is absorbed between the two.", "The transition across r²SCAN's least direct gap, at the zone-boundary point k = (0, 0, 0.5), is allowed: its Kane energy 2|p|²/m is 1.00 eV, as a mean over polarisations.", "Some polarisation reaches 1 per μm at 0.62 eV, and at 1.22 eV all of them do, a spread of 0.60 eV. The first polarisation lies nearly perpendicular to the ab plane and the last nearly perpendicular to the bc plane, 73° apart.", "Up to 8 eV, the mean ε₂, smoothed by 0.1 eV, has peaks of 1.4 at 0.8 eV, 3.5 at 2.0 eV and 12 at 5.4 eV.", "Light of 589 nm lies above the direct gap, so the index there is the real part of a complex one, which we haven't tested and which can change fast with the wavelength. The mean index doesn't rise from 656 nm to 486, where it is 3.40 and 3.24, so it has no Abbe number.", "Sunlight (AM1.5G) offers 64.7 mA/cm² above the band gap of 0.55 eV, of which a film 500 nm thick on a mirror, with no reflection at its front, absorbs 55.8 by direct transitions. With only the radiative loss of a perfect absorber with that gap, a film's efficiency would be 14.7%. That is as uncertain as the absorption near the edge.", "The shift exceeds the gap that it corrects, so the strength of the absorption near the edge is uncertain. If p, d or f levels of Tl and Sb form a band edge, spin–orbit coupling mixes them, which can shrink the spread between polarisations.", "The onsets share the error of HSE06's gap. In our tests on 27 semiconductors to which it gave under 1 eV, HSE06 missed the measured gap by 0.2 eV on average.", "The remaining notes are on the crystal's structure and ground state.", "In r²SCAN, a gap as narrow as this crystal's is often half the real one, or less."]}, "run_times": {"this_property": ["HSE06 single point with band energies, 2 runs (12 atoms, 63 k-points): 44 s (bands at 5 k-points) and 48 s (bands at 4 k-points) on 16 vCPUs (Intel Xeon).", "r²SCAN single point with independent-particle optics (12 atoms, 108 k-points, 107 bands, k·p interpolation between the k-points): 85 s on 4 vCPUs (Intel Xeon).", "r²SCAN single point with independent-particle optics (12 atoms, 108 k-points, 1 k-point for the optics, 16 empty bands): 34 s on 4 vCPUs (Intel Xeon).", "Together these used 32 vCPU-minutes."]}}